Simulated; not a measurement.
{"molecule": "InF3(OMe2)", "what": "The cross section and rate for the ionisation of (dimethyl ether)trifluoroindium by electrons, with its polarisability, in the gas", "formula": "C2H6F3InO", "ligands": {"OMe2": "dimethyl ether"}, "about": "Each species is calculated as one molecule in vacuum, in its lowest form found. Molecules are chosen to fill series, and some have never been made.", "series": ["The ions of MF3(OMe2), in the gas", "The ions of In(OMe2)X3, in the gas", "The ions of InF3L (L neutral), in the gas"], "method": {"structure": "The lowest form found of the neutral, a singlet, from starts that the learned potential OrbMol-v2 proposed. It was relaxed in ωB97X-D3(BJ), in PySCF.", "cross_section": "The binary-encounter-Bethe (BEB) model of Kim and Rudd (Phys. Rev. A 50, 3954), a formula with no fitted constant, on the binding and kinetic energies of Hartree–Fock orbitals from PySCF 2.15.1. Those are in def2-TZVP. The level with the largest share (97%) of the orbital that ωB97X-D3(BJ)'s ion lacks is moved to ωB97M-V's vertical ionisation energy, as is any that lies above that, and the others keep Hartree–Fock's energies, which are often too deep. The rates depend strongly on those levels, so they're rougher than the peak. It's the total over all the ions that a collision gives, but leaves out excitation followed by autoionisation. Orbitals of like energies are listed together. Atoms beyond Ne have that basis uncontracted, and SBKJC core potentials, after Huo and Kim (Chem. Phys. Lett. 319, 576). Ionisation from those cores is left out.", "on_G₀W₀'s_levels": "The same sum, on ωB97X-D3(BJ)'s orbitals in that basis, with their binding energies from PySCF's G₀W₀ (density-fitted, by analytic continuation), and with no level moved. Each estimates a band of the photoelectron spectrum, without spin–orbit coupling, though beyond about 20 eV a real band often breaks up into satellites. Levels that DFT puts deeper than 40 eV only keep DFT's energies, and are marked so. A level's make-up is Löwdin's, in the free atoms' orbitals.", "dipole_and_polarisability": "ωB97M-V without its VV10 term, in PySCF, with all electrons in x2c-TZVPPall and diffuse functions. The polarisability is the electronic part alone, from the dipole in small static fields."}, "checks_against_measurements": ["On 13 measured peak cross sections of main-group molecules (etchants, CO2 and halides of Si, Ga, Ge and Sn), BEB on Hartree–Fock's levels is off by a mean of 1.54 Å² (20.6%), and it misses the limits that were set beforehand (20% in values, 50% in their differences, and 85% of those with the right sign). Its mean signed error is -9.8%, and its largest is 3.71 Å². Its differences between related molecules are 38% off, and 10 of the 11 that are clearly not zero have the right sign. On those 13, BEB on G₀W₀'s levels is off by 22.7%, and misses the limits too. On 7 more (alcohols, oxides of nitrogen and C2H2), which are too few to judge, the two are off by 12.5% and 20.6%, or 16.1% and 19.5% with a rough value for SiMe4.", "The rates, and the cross sections away from the peak, aren't checked.", "On 240 measured photoelectron bands up to 20 eV, of 50 small closed-shell molecules with no metal (matched in order), G₀W₀ is off by a mean of 0.24 eV (1.6%) and at most 1.0 eV, which passes the limit of 3% that was set beforehand. On 58 measured first bands of closed shells, many with heavy atoms, G₀W₀ is off by a mean of 0.15 eV (1.3%) and at most 0.5 eV, which passes the limit of 3% that was set beforehand. Radicals' aren't checked.", "On 16 measured polarisabilities (of hydrides, halides, three metallocenes and OsO4), ωB97M-V is off by a mean of 0.31 Å³ (3.6%), which passes the limit of 6% that was set beforehand, as do its trends. It had no case like this one, so this counts as unchecked."], "vertical_ionisation_energy_eV": {"ωB97M-V": 12.04, "PBE0-D3(BJ)": 11.71, "r²SCAN-D4": 11.19, "B2GP-PLYP-D3(BJ)": 12.17, "CCSD(T)": 12.27}, "Hartree–Fock_orbitals_[binding_eV,kinetic_eV,electrons]": [[13.9, 53.2, 2, "moved to the ionisation energy"], [15.2, 56.2, 2], [15.2, 87.1, 4], [15.6, 68.0, 2], [15.7, 82.6, 4], [16.1, 58.7, 2], [16.2, 73.8, 4], [16.3, 65.3, 2], [16.6, 37.1, 2], [17.3, 66.6, 2], [19.1, 44.1, 2], [19.6, 39.0, 2], [20.2, 41.3, 2], [25.4, 44.4, 2], [27.9, 45.9, 2], [29.0, 120.6, 10], [39.7, 68.7, 2], [40.7, 104.0, 6], [98.3, 89.5, 6], [145.5, 59.6, 2], [308.2, 436.0, 4], [562.0, 794.4, 2], [713.5, 1013.4, 6]], "BEB_cross_section_Å²": {"15 eV": 0.187, "20 eV": 1.86, "30 eV": 5.66, "50 eV": 10.0, "70 eV": 11.8, "100 eV": 12.5, "200 eV": 11.3, "500 eV": 7.38, "1000 eV": 4.68}, "its_peak": {"eV": 106, "Å²": 12.5}, "BEB_rate_coefficient_for_Maxwellian_electrons_m³_per_s": {"kT = 2 eV": {"value": 4.6e-17, "with_the_methods'_highest_and_lowest_ionisation_energies": [4.3e-17, 6.2e-17]}, "kT = 3 eV": {"value": 6.6e-16, "with_the_methods'_highest_and_lowest_ionisation_energies": [6.4e-16, 7.7e-16]}, "kT = 5 eV": {"value": 7e-15, "with_the_methods'_highest_and_lowest_ionisation_energies": [6.9e-15, 7.6e-15]}, "kT = 10 eV": {"value": 5.4e-14, "with_the_methods'_highest_and_lowest_ionisation_energies": [5.4e-14, 5.6e-14]}}, "on_G₀W₀'s_levels": {"G₀W₀_levels_[binding_eV,kinetic_eV,electrons,make-up]": [[12.5, 59.7, 2, "59% O 2p, 20% H 1s"], [13.3, 87.6, 6, "96% F 2p"], [13.6, 82.7, 6, "92% F 2p"], [14.3, 75.4, 4, "82% F 2p"], [14.4, 62.0, 2, "44% F 2p, 20% O 2p"], [15.3, 34.7, 2, "54% C 2p, 34% H 1s"], [15.8, 29.3, 2, "60% C 2p, 36% H 1s"], [15.8, 60.3, 2, "58% F 2p"], [18.0, 36.5, 2, "44% C 2p, 32% O 2p"], [18.0, 45.0, 2, "39% C 2p, 36% O 2p"], [18.5, 40.5, 2, "36% O 2p, 34% C 2p"], [22.9, 46.9, 2, "34% H 1s, 34% C 2s"], [25.3, 103.3, 4, "74% In 4d"], [25.6, 119.2, 6, "94% In 4d"], [25.7, 77.5, 2, "46% In 4d, 24% C 2s"], [34.1, 71.0, 2, "57% O 2s"], [34.7, 104.0, 6, "88% F 2s"], [85.9, 89.7, 6, "100% In 4p", "DFT's"], [128.9, 60.4, 2, "100% In 4s", "DFT's"], [282.1, 435.6, 4, "99% C 1s", "DFT's"], [525.5, 793.8, 2, "100% O 1s", "DFT's"], [672.1, 1012.9, 6, "100% F 1s", "DFT's"]], "BEB_cross_section_Å²": {"15 eV": 0.512, "20 eV": 3.0, "30 eV": 7.49, "50 eV": 12.3, "70 eV": 14.1, "100 eV": 14.7, "200 eV": 13.1, "500 eV": 8.42, "1000 eV": 5.32}, "its_peak": {"eV": 101, "Å²": 14.7}, "BEB_rate_coefficient_for_Maxwellian_electrons_m³_per_s": {"kT = 2 eV": 8.1e-17, "kT = 3 eV": 1.1e-15, "kT = 5 eV": 1e-14, "kT = 10 eV": 7.2e-14}, "agreement": "Its first level, at 12.48 eV, is 4% above ωB97M-V's vertical ionisation energy. Its peak is 18% above that on Hartree–Fock's levels, and its rate at kT = 3 eV is 65% above theirs."}, "in_ωB97M-V": {"dipole_moment_D": 5.42, "mean_polarisability_Å³": 9.15}, "atoms_in_ωB97X-D3(BJ)_Å": "In 0.000 0.000 0.000; F -1.437 -0.671 -1.120; F 1.805 -0.547 -0.497; F -0.166 1.620 1.061; C -0.068 -2.820 1.248; O -0.159 -1.446 1.658; C 0.641 -1.127 2.808; H -0.734 -2.939 0.382; H 0.968 -3.063 0.965; H -0.406 -3.466 2.072; H 0.498 -0.058 3.009; H 0.295 -1.724 3.665; H 1.703 -1.335 2.600", "run_times": ["ωB97X-D3(BJ) relaxations of a neutral species, with its vibrations, and its single points in four functionals and with spin–orbit coupling, and its ions at that structure, its Hartree–Fock orbitals and its dipole in small fields, in PySCF (13 atoms): 775 s on 8 vCPUs (AMD EPYC).", "ωB97X-D3(BJ) single points of a neutral and its cation, with the neutral's Hartree–Fock orbitals and G0W0 levels, in PySCF (13 atoms): 145 s on 8 vCPUs (AMD EPYC)."]}